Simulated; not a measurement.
{"material": "GaAs₀.₅₆₂₅Sb₀.₄₃₇₅/CdS₀.₆₈₇₅Se₀.₃₁₂₅ on InP(110)", "family": "junctions between semiconductors of different families", "design": {"substrate": "InP", "face": "110", "first": "GaAs0.5625Sb0.4375", "second": "CdS0.6875Se0.3125"}, "junction": "GaAs₀.₅₆₂₅Sb₀.₄₃₇₅/CdS₀.₆₈₇₅Se₀.₃₁₂₅ on InP(110)", "substrate": "InP", "face": "110", "method": "VASP. Each layer is strained to the substrate's lattice and relaxed in r²SCAN+rVV10. Its band edges are HSE06's, plus the shift that spin–orbit coupling gives the valence edge in r²SCAN. A superlattice of the two, relaxed in r²SCAN, lines them up. An alloy's conduction edge is the centre of its lowest unfolded valley. Its valence edge comes from the centre of its cell's three top levels, split again by the standard three-band formula, with its parents' calculated splitting under this strain and the cell's own strength of spin–orbit coupling.", "check_against_measurements": {"summary": "Against 14 measured junctions between families, the barrier for holes missed by 0.38 eV on average and by up to 0.75. Ten have germanium or its tin alloy as one side, six of them from one laboratory, and all ten steps came out too large in size. Only two join a III–V to a II–VI, and both came out about 0.2 eV too small. The other two, with silicon and copper chloride, came out 0.6 eV too small, and silicon-rich layers were left out of these rules after that was seen. Ten were measured on (001), where the offset depends on the interface's make-up, and all were calculated on (110). Barriers for electrons missed by 0.34 on average, their changes were no better than predicting none, and the gaps weren't scored.", "properties": {"barrier for holes": {"bar": "missed, with values 0.38 eV off on average against a bar of 0.34, though its error in a change is 0.17 where predicting no change has 0.49", "least_change_taken_as_resolved": "0.65 eV"}}, "failed": {"barrier for electrons": "an error in a change of 0.34 eV, against a bar of 0.17 and 0.33 for predicting no change"}}, "limits": "The atoms are at rest and the interfaces abrupt. Each layer is taken as coherent and uniform, whether or not it could be grown so. This method's gaps are mostly too small, by up to about 0.3 eV in cubic III–V compounds, 0.5 in cubic II–VI ones and 0.9 in ZnO, so it can close a narrow gap that is really open. Real interfaces between families mix and dope each other, which is left out. Against the centre of the top levels in cells of 256 atoms, in r²SCAN without spin–orbit coupling, an alloy's valence edge was mostly within 0.04 eV, but up to 0.12 too low in alloys of very unlike anions, whose highest, partly localised level lay up to 0.18 above it. The small cell also mixes the valleys, so the conduction edge can lie 0.3 eV above the cell's lowest level, and is then uncertain by about 0.1.", "definition": "A barrier is the step in energy that a carrier meets in passing from the first layer into the second, as the mean of the superlattice's two interfaces. For electrons it is the second layer's conduction edge less the first's, and for holes the first layer's valence edge less the second's.", "barriers_eV": {"HSE06": {"electrons": -0.37, "holes": 1.422}, "HSE06 with spin–orbit coupling": {"electrons": -0.37, "holes": 1.516}}, "alignment_as_calculated": "of type II, with electrons in the second layer and holes in the first, whose edges lie 0.28 eV apart (within the method's error of touching), though its smaller barrier is near enough to zero for the method's error to change the type", "first_layer": {"material": "GaAs0.5625Sb0.4375", "cell": "one special quasirandom structure of 32 atoms", "unstrained_a_by_Vegards_law_A": 5.851, "mean_strain_in_plane_percent": 0.58, "strain_along_growth_axis_percent": -0.22, "mean_tensile_stress_in_plane_GPa": 0.8, "mean_bond_lengths_A": {"Ga–As": 2.482, "Ga–Sb": 2.624}, "band_gap_eV": {"HSE06": 0.799, "HSE06 with spin–orbit coupling": 0.653}, "HSE06_valleys_above_conduction_edge_eV": {"Γ": [0.0], "L": [0.37, 0.38, 0.45, 0.47], "Δ": [0.82, 0.82, 0.79], "X": [0.95, 0.95, 0.86]}, "splitting_of_top_two_valence_bands_from_its_parents_under_this_strain_eV": 0.044, "small_cells_own_highest_level_above_the_valence_edge_eV": 0.029, "structure_before_relaxing": {"cell_A": [[8.323, 0.0, 0.0], [0.0, 11.77, 0.0], [0.0, 0.0, 8.246]], "symbols": ["Ga", "As", "Ga", "As", "Ga", "Sb", "Ga", "As", "Ga", "As", "Ga", "As", "Ga", "Sb", "Ga", "Sb", "Ga", "As", "Ga", "As", "Ga", "As", "Ga", "Sb", "Ga", "As", "Ga", "Sb", "Ga", "Sb", "Ga", "Sb"], "positions_A": [[0.0, 0.0, 1.031], [0.0, 1.471, 3.092], [2.081, 2.942, 3.092], [2.081, 4.414, 1.031], [0.0, 0.0, 5.154], [0.0, 1.471, 7.215], [2.081, 2.942, 7.215], [2.081, 4.414, 5.154], [0.0, 5.885, 1.031], [0.0, 7.356, 3.092], [2.081, 8.828, 3.092], [2.081, 10.299, 1.031], [0.0, 5.885, 5.154], [0.0, 7.356, 7.215], [2.081, 8.828, 7.215], [2.081, 10.299, 5.154], [4.161, 0.0, 1.031], [4.161, 1.471, 3.092], [6.242, 2.942, 3.092], [6.242, 4.414, 1.031], [4.161, 0.0, 5.154], [4.161, 1.471, 7.215], [6.242, 2.942, 7.215], [6.242, 4.414, 5.154], [4.161, 5.885, 1.031], [4.161, 7.356, 3.092], [6.242, 8.828, 3.092], [6.242, 10.299, 1.031], [4.161, 5.885, 5.154], [4.161, 7.356, 7.215], [6.242, 8.828, 7.215], [6.242, 10.299, 5.154]]}, "structure_after_relaxing": {"cell_A": [[8.323, 0.0, 0.0], [0.0, 11.77, 0.0], [0.0, 0.0, 8.257]], "symbols": ["Ga", "As", "Ga", "As", "Ga", "Sb", "Ga", "As", "Ga", "As", "Ga", "As", "Ga", "Sb", "Ga", "Sb", "Ga", "As", "Ga", "As", "Ga", "As", "Ga", "Sb", "Ga", "As", "Ga", "Sb", "Ga", "Sb", "Ga", "Sb"], "positions_A": [[0.107, -0.008, 1.139], [0.032, 1.528, 3.055], [2.087, 2.945, 3.087], [2.097, 4.39, 1.074], [-0.001, 0.101, 5.042], [0.02, 1.516, 7.253], [2.157, 3.053, 7.227], [2.098, 4.388, 5.112], [0.005, 5.759, 1.116], [0.035, 7.296, 3.059], [2.098, 8.745, 3.002], [2.102, 10.33, 1.098], [0.112, 5.856, 5.065], [0.04, 7.315, 7.25], [2.082, 8.94, 7.343], [2.096, 10.331, 5.121], [4.063, 0.077, 1.057], [4.132, 1.529, 3.068], [6.24, 2.849, 2.999], [6.225, 4.388, 1.087], [4.156, 0.182, 5.149], [4.123, 1.535, 7.263], [6.147, 2.963, 7.338], [6.229, 4.395, 5.124], [4.157, 5.779, 1.134], [4.129, 7.3, 3.059], [6.229, 8.636, 3.088], [6.23, 10.32, 1.08], [4.052, 5.876, 5.05], [4.126, 7.315, 7.25], [6.245, 8.826, 7.218], [6.222, 10.327, 5.101]]}}, "second_layer": {"material": "CdS0.6875Se0.3125", "cell": "one special quasirandom structure of 32 atoms", "unstrained_a_by_Vegards_law_A": 5.942, "mean_strain_in_plane_percent": -0.96, "strain_along_growth_axis_percent": 1.0, "mean_tensile_stress_in_plane_GPa": -0.8, "mean_bond_lengths_A": {"Cd–S": 2.538, "Cd–Se": 2.627}, "band_gap_eV": {"HSE06": 1.851, "HSE06 with spin–orbit coupling": 1.799}, "HSE06_valleys_above_conduction_edge_eV": {"Γ": [0.0], "L": [1.98, 1.98, 1.85, 1.85], "X": [2.36, 2.36, 2.29], "Δ": [2.46, 2.46, 2.39]}, "splitting_of_top_two_valence_bands_from_its_parents_under_this_strain_eV": 0.045, "small_cells_own_highest_level_above_the_valence_edge_eV": 0.007, "structure_before_relaxing": {"cell_A": [[8.323, 0.0, 0.0], [0.0, 11.77, 0.0], [0.0, 0.0, 8.452]], "symbols": ["Cd", "S", "Cd", "S", "Cd", "Se", "Cd", "S", "Cd", "S", "Cd", "S", "Cd", "S", "Cd", "Se", "Cd", "S", "Cd", "S", "Cd", "S", "Cd", "S", "Cd", "S", "Cd", "Se", "Cd", "Se", "Cd", "Se"], "positions_A": [[0.0, 0.0, 1.056], [0.0, 1.471, 3.17], [2.081, 2.942, 3.17], [2.081, 4.414, 1.056], [0.0, 0.0, 5.282], [0.0, 1.471, 7.396], [2.081, 2.942, 7.396], [2.081, 4.414, 5.282], [0.0, 5.885, 1.056], [0.0, 7.356, 3.17], [2.081, 8.828, 3.17], [2.081, 10.299, 1.056], [0.0, 5.885, 5.282], [0.0, 7.356, 7.396], [2.081, 8.828, 7.396], [2.081, 10.299, 5.282], [4.161, 0.0, 1.056], [4.161, 1.471, 3.17], [6.242, 2.942, 3.17], [6.242, 4.414, 1.056], [4.161, 0.0, 5.282], [4.161, 1.471, 7.396], [6.242, 2.942, 7.396], [6.242, 4.414, 5.282], [4.161, 5.885, 1.056], [4.161, 7.356, 3.17], [6.242, 8.828, 3.17], [6.242, 10.299, 1.056], [4.161, 5.885, 5.282], [4.161, 7.356, 7.396], [6.242, 8.828, 7.396], [6.242, 10.299, 5.282]]}, "structure_after_relaxing": {"cell_A": [[8.323, 0.0, 0.0], [0.0, 11.77, 0.0], [0.0, 0.0, 8.487]], "symbols": ["Cd", "S", "Cd", "S", "Cd", "Se", "Cd", "S", "Cd", "S", "Cd", "S", "Cd", "S", "Cd", "Se", "Cd", "S", "Cd", "S", "Cd", "S", "Cd", "S", "Cd", "S", "Cd", "Se", "Cd", "Se", "Cd", "Se"], "positions_A": [[0.058, 0.027, 1.128], [0.007, 1.525, 3.167], [2.08, 2.976, 3.184], [2.074, 4.399, 1.082], [0.004, 0.085, 5.237], [0.006, 1.512, 7.441], [2.136, 3.047, 7.425], [2.074, 4.402, 5.283], [-0.001, 5.862, 1.062], [0.016, 7.282, 3.174], [2.081, 8.769, 3.123], [2.089, 10.288, 1.085], [0.005, 5.878, 5.303], [0.018, 7.277, 7.434], [2.02, 8.841, 7.49], [2.09, 10.276, 5.285], [4.103, 0.074, 1.061], [4.153, 1.513, 3.169], [6.242, 2.961, 3.178], [6.249, 4.397, 1.082], [4.156, 0.132, 5.306], [4.153, 1.513, 7.441], [6.184, 3.032, 7.429], [6.249, 4.401, 5.283], [4.163, 5.822, 1.124], [4.146, 7.295, 3.174], [6.242, 8.709, 3.18], [6.233, 10.292, 1.084], [4.158, 5.837, 5.239], [4.146, 7.288, 7.433], [6.306, 8.781, 7.428], [6.231, 10.286, 5.282]]}}, "superlattice_before_relaxing": {"cell_A": [[8.323, 0.0, 0.0], [0.0, 11.77, 0.0], [0.0, 0.0, 33.488]], "symbols": ["Ga", "As", "Ga", "As", "Ga", "Sb", "Ga", "As", "Ga", "As", "Ga", "As", "Ga", "Sb", "Ga", "Sb", "Ga", "As", "Ga", "As", "Ga", "As", "Ga", "Sb", "Ga", "As", "Ga", "Sb", "Ga", "Sb", "Ga", "Sb", "Ga", "As", "Ga", "As", "Ga", "Sb", "Ga", "As", "Ga", "As", "Ga", "As", "Ga", "Sb", "Ga", "Sb", "Ga", "As", "Ga", "As", "Ga", "As", "Ga", "Sb", "Ga", "As", "Ga", "Sb", "Ga", "Sb", "Ga", "Sb", "Cd", "S", "Cd", "S", "Cd", "Se", "Cd", "S", "Cd", "S", "Cd", "S", "Cd", "S", "Cd", "Se", "Cd", "S", "Cd", "S", "Cd", "S", "Cd", "S", "Cd", "S", "Cd", "Se", "Cd", "Se", "Cd", "Se", "Cd", "S", "Cd", "S", "Cd", "Se", "Cd", "S", "Cd", "S", "Cd", "S", "Cd", "S", "Cd", "Se", "Cd", "S", "Cd", "S", "Cd", "S", "Cd", "S", "Cd", "S", "Cd", "Se", "Cd", "Se", "Cd", "Se"], "positions_A": [[0.107, 11.762, 1.139], [0.032, 1.528, 3.055], [2.087, 2.945, 3.087], [2.097, 4.39, 1.074], [8.322, 0.101, 5.042], [0.02, 1.516, 7.253], [2.157, 3.053, 7.227], [2.098, 4.388, 5.112], [0.005, 5.759, 1.116], [0.035, 7.296, 3.059], [2.098, 8.745, 3.002], [2.102, 10.33, 1.098], [0.112, 5.856, 5.065], [0.04, 7.315, 7.25], [2.082, 8.94, 7.343], [2.096, 10.331, 5.121], [4.063, 0.077, 1.057], [4.132, 1.529, 3.068], [6.24, 2.849, 2.999], [6.225, 4.388, 1.087], [4.156, 0.182, 5.149], [4.123, 1.535, 7.263], [6.147, 2.963, 7.338], [6.229, 4.395, 5.124], [4.157, 5.779, 1.134], [4.129, 7.3, 3.059], [6.229, 8.636, 3.088], [6.23, 10.32, 1.08], [4.052, 5.876, 5.05], [4.126, 7.315, 7.25], [6.245, 8.826, 7.218], [6.222, 10.327, 5.101], [0.107, 11.762, 9.396], [0.032, 1.528, 11.311], [2.087, 2.945, 11.344], [2.097, 4.39, 9.331], [8.322, 0.101, 13.299], [0.02, 1.516, 15.51], [2.157, 3.053, 15.484], [2.098, 4.388, 13.368], [0.005, 5.759, 9.373], [0.035, 7.296, 11.316], [2.098, 8.745, 11.259], [2.102, 10.33, 9.355], [0.112, 5.856, 13.321], [0.04, 7.315, 15.507], [2.082, 8.94, 15.6], [2.096, 10.331, 13.378], [4.063, 0.077, 9.314], [4.132, 1.529, 11.324], [6.24, 2.849, 11.256], [6.225, 4.388, 9.344], [4.156, 0.182, 13.405], [4.123, 1.535, 15.519], [6.147, 2.963, 15.594], [6.229, 4.395, 13.38], [4.157, 5.779, 9.39], [4.129, 7.3, 11.315], [6.229, 8.636, 11.344], [6.23, 10.32, 9.337], [4.052, 5.876, 13.306], [4.126, 7.315, 15.507], [6.245, 8.826, 15.475], [6.222, 10.327, 13.358], [0.058, 0.027, 17.641], [0.007, 1.525, 19.68], [2.08, 2.976, 19.697], [2.074, 4.399, 17.596], [0.004, 0.085, 21.751], [0.006, 1.512, 23.954], [2.136, 3.047, 23.938], [2.074, 4.402, 21.796], [8.322, 5.862, 17.575], [0.016, 7.282, 19.688], [2.081, 8.769, 19.637], [2.089, 10.288, 17.599], [0.005, 5.878, 21.816], [0.018, 7.277, 23.947], [2.02, 8.841, 24.003], [2.09, 10.276, 21.798], [4.103, 0.074, 17.575], [4.153, 1.513, 19.682], [6.242, 2.961, 19.692], [6.249, 4.397, 17.596], [4.156, 0.132, 21.82], [4.153, 1.513, 23.955], [6.184, 3.032, 23.943], [6.249, 4.401, 21.796], [4.163, 5.822, 17.637], [4.146, 7.295, 19.687], [6.242, 8.709, 19.693], [6.233, 10.292, 17.597], [4.158, 5.837, 21.753], [4.146, 7.288, 23.946], [6.306, 8.781, 23.942], [6.231, 10.286, 21.795], [0.058, 0.027, 26.128], [0.007, 1.525, 28.167], [2.08, 2.976, 28.184], [2.074, 4.399, 26.083], [0.004, 0.085, 30.238], [0.006, 1.512, 32.441], [2.136, 3.047, 32.425], [2.074, 4.402, 30.283], [8.322, 5.862, 26.063], [0.016, 7.282, 28.175], [2.081, 8.769, 28.124], [2.089, 10.288, 26.086], [0.005, 5.878, 30.303], [0.018, 7.277, 32.434], [2.02, 8.841, 32.49], [2.09, 10.276, 30.285], [4.103, 0.074, 26.062], [4.153, 1.513, 28.17], [6.242, 2.961, 28.179], [6.249, 4.397, 26.083], [4.156, 0.132, 30.307], [4.153, 1.513, 32.442], [6.184, 3.032, 32.43], [6.249, 4.401, 30.283], [4.163, 5.822, 26.124], [4.146, 7.295, 28.175], [6.242, 8.709, 28.18], [6.233, 10.292, 26.084], [4.158, 5.837, 30.24], [4.146, 7.288, 32.433], [6.306, 8.781, 32.429], [6.231, 10.286, 30.282]]}, "superlattice_after_relaxing": {"cell_A": [[8.323, 0.0, 0.0], [0.0, 11.77, 0.0], [0.0, 0.0, 33.488]], "symbols": ["Ga", "As", "Ga", "As", "Ga", "Sb", "Ga", "As", "Ga", "As", "Ga", "As", "Ga", "Sb", "Ga", "Sb", "Ga", "As", "Ga", "As", "Ga", "As", "Ga", "Sb", "Ga", "As", "Ga", "Sb", "Ga", "Sb", "Ga", "Sb", "Ga", "As", "Ga", "As", "Ga", "Sb", "Ga", "As", "Ga", "As", "Ga", "As", "Ga", "Sb", "Ga", "Sb", "Ga", "As", "Ga", "As", "Ga", "As", "Ga", "Sb", "Ga", "As", "Ga", "Sb", "Ga", "Sb", "Ga", "Sb", "Cd", "S", "Cd", "S", "Cd", "Se", "Cd", "S", "Cd", "S", "Cd", "S", "Cd", "S", "Cd", "Se", "Cd", "S", "Cd", "S", "Cd", "S", "Cd", "S", "Cd", "S", "Cd", "Se", "Cd", "Se", "Cd", "Se", "Cd", "S", "Cd", "S", "Cd", "Se", "Cd", "S", "Cd", "S", "Cd", "S", "Cd", "S", "Cd", "Se", "Cd", "S", "Cd", "S", "Cd", "S", "Cd", "S", "Cd", "S", "Cd", "Se", "Cd", "Se", "Cd", "Se"], "positions_A": [[0.091, 11.9, 1.137], [0.03, 1.732, 2.999], [2.086, 3.15, 3.097], [2.081, 4.592, 1.123], [8.321, 0.299, 4.989], [0.016, 1.714, 7.205], [2.155, 3.247, 7.228], [2.103, 4.58, 5.118], [0.004, 5.946, 1.088], [0.033, 7.512, 3.009], [2.09, 8.964, 2.999], [2.08, 10.477, 1.064], [0.113, 6.04, 5.006], [0.04, 7.507, 7.2], [2.079, 9.137, 7.341], [2.096, 10.533, 5.122], [4.079, 0.139, 1.097], [4.135, 1.72, 3.017], [6.241, 3.063, 2.981], [6.243, 4.588, 1.069], [4.157, 0.381, 5.108], [4.123, 1.73, 7.226], [6.143, 3.162, 7.331], [6.223, 4.589, 5.115], [4.161, 5.917, 1.141], [4.127, 7.517, 3.005], [6.232, 8.848, 3.086], [6.251, 10.437, 1.026], [4.051, 6.077, 4.995], [4.124, 7.513, 7.205], [6.246, 9.02, 7.225], [6.222, 10.524, 5.105], [0.105, 11.963, 9.349], [0.031, 1.729, 11.262], [2.085, 3.148, 11.33], [2.093, 4.591, 9.319], [8.321, 0.291, 13.23], [0.012, 1.634, 15.457], [2.146, 3.133, 15.388], [2.093, 4.597, 13.36], [0.004, 5.964, 9.334], [0.032, 7.495, 11.281], [2.096, 8.94, 11.263], [2.101, 10.528, 9.351], [0.11, 6.075, 13.293], [0.029, 7.473, 15.506], [2.081, 9.051, 15.574], [2.093, 10.525, 13.389], [4.065, 0.272, 9.272], [4.131, 1.73, 11.27], [6.239, 3.056, 11.257], [6.226, 4.588, 9.334], [4.157, 0.367, 13.321], [4.132, 1.691, 15.406], [6.157, 3.061, 15.521], [6.232, 4.61, 13.385], [4.156, 5.976, 9.345], [4.126, 7.493, 11.272], [6.225, 8.829, 11.366], [6.23, 10.513, 9.349], [4.053, 6.083, 13.266], [4.134, 7.479, 15.474], [6.244, 8.98, 15.5], [6.225, 10.52, 13.392], [0.066, -0.065, 17.609], [0.011, 1.332, 19.737], [2.085, 2.775, 19.661], [2.103, 4.197, 17.505], [0.009, -0.124, 21.8], [0.009, 1.305, 23.997], [2.136, 2.844, 23.932], [2.073, 4.192, 21.78], [8.317, 5.68, 17.585], [0.013, 7.06, 19.743], [2.083, 8.54, 19.618], [2.121, 10.175, 17.622], [0.009, 5.675, 21.88], [0.02, 7.076, 24.0], [2.023, 8.644, 24.004], [2.088, 10.057, 21.785], [4.093, 0.078, 17.474], [4.147, 1.312, 19.724], [6.234, 2.743, 19.717], [6.214, 4.186, 17.586], [4.15, -0.083, 21.856], [4.151, 1.302, 23.989], [6.185, 2.823, 23.955], [6.251, 4.198, 21.812], [4.162, 5.724, 17.57], [4.146, 7.068, 19.725], [6.238, 8.488, 19.671], [6.201, 10.19, 17.628], [4.155, 5.63, 21.803], [4.147, 7.086, 23.987], [6.306, 8.582, 23.924], [6.233, 10.078, 21.772], [0.06, -0.173, 26.18], [0.01, 1.319, 28.224], [2.086, 2.769, 28.193], [2.078, 4.188, 26.091], [0.006, -0.115, 30.31], [0.022, 1.389, 32.499], [2.142, 3.0, 32.554], [2.081, 4.191, 30.297], [8.326, 5.655, 26.116], [0.019, 7.075, 28.232], [2.084, 8.567, 28.127], [2.092, 10.086, 26.094], [0.012, 5.658, 30.362], [0.038, 7.098, 32.515], [2.013, 8.775, 32.578], [2.091, 10.077, 30.284], [4.106, -0.123, 26.113], [4.155, 1.298, 28.236], [6.24, 2.751, 28.187], [6.249, 4.19, 26.097], [4.153, -0.066, 30.403], [4.138, 1.365, 32.552], [6.18, 2.961, 32.526], [6.249, 4.197, 30.286], [4.163, 5.62, 26.168], [4.147, 7.088, 28.224], [6.245, 8.505, 28.152], [6.236, 10.092, 26.069], [4.158, 5.63, 30.297], [4.131, 7.139, 32.489], [6.318, 8.654, 32.443], [6.23, 10.092, 30.242]]}, "run_times": ["r²SCAN+rVV10 relaxation of a strained layer in VASP, 2 runs (32 atoms): 1,862 to 2,629 s each on 16 vCPUs (AMD EPYC).", "r²SCAN and HSE06 levels of a strained layer in VASP, 2 runs (32 atoms): 2,139 to 3,160 s each on 16 vCPUs (AMD EPYC).", "r²SCAN levels of a strained layer, without and with spin–orbit coupling, in VASP, 2 runs (32 atoms): 668 to 2,381 s each on 16 vCPUs (AMD EPYC).", "r²SCAN relaxation of the superlattice in VASP (128 atoms): 4,637 s on 60 vCPUs (AMD EPYC)."]}